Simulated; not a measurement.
{"formula": "K2Pu3Cl8", "space_group": "C2/m", "property": "magnetic ground state among collinear orders", "method": {"name": "r²SCAN+rVV10", "program": "dft", "known_error": "On compounds of Ce, Yb and the actinides in our tests, it told rightly whether a magnet has a net moment or is an antiferromagnet in 29 of 41, and gave moments to 30 of 43 that have no magnetic order."}, "notes": ["The moments are spins alone, and a site's is that within a sphere whose radius is about 0.4 of its atom's shortest bond.", "A label such as Pu1 counts that element's sites, in the structure's order.", "The values with spin–orbit coupling rest on a further run, with no atom moved and the spins started along c. All the others leave it out. A small change in an actinide's spin doesn't show that the coupling matters little.", "A partly filled 5f shell has several states in r²SCAN, and a calculation can end in one that is up to 0.1 eV per atom above the lowest, with another gap and another ranking of the magnetic orders. In our tests, r²SCAN put plutonium's dihalides, Pu₂Cl₅ and Pu₂Br₅ 50 to 150 meV per atom below mixtures of the metal and the trihalide. That is doubtful, since a study of the phase diagram of Pu and PuCl₃ found no lower chloride (Los Alamos report LADC-5728).", "The moments on plutonium are the spins alone, without the orbital moment, which opposes the spin and is usually as large or larger. The real moments on plutonium, and their order, may be quite different, or they may vanish. With five 5f electrons plutonium's real moment is about 1 μB at most, and with six it is zero, so a larger spin here doesn't mean a larger real moment.", "r²SCAN puts the filled 5f levels of plutonium too high and the empty ones too low, so the real gap may be much wider than r²SCAN's, as it was by 1.5 to 2 eV in our tests of three dioxides.", "With spin–orbit coupling a gap in r²SCAN+rVV10 is usually too narrow, so it needn't be nearer the real one than the gap without."], "caution": "Some of these results are doubtful; see the notes after them.", "structure": {"cell": {"a": 15.9, "b": 7.604, "c": 6.761, "beta": 104.95}, "sites": [["K", "4i", 0.2575, 0, 0.8199], ["Pu", "2a", 0, 0, 0], ["Pu", "4h", 0, 0.2341, 0.5], ["Cl", "4i", 0.1262, 0, 0.3885], ["Cl", "4i", 0.3906, 0, 0.5741], ["Cl", "8j", 0.1121, 0.2495, 0.8988]], "relaxed_in": "r²SCAN+rVV10", "starting_structure": "a calculated one from the Alexandria database"}, "values": {"magnetic_order": "ferromagnetic", "kind_of_order_is_decided_in_this_method": false, "net_moment_μB_per_formula_unit": 18.0, "magnetisation_T": 0.53, "site_moments_μB": {"Pu1": 5.2, "Pu2": 5.22}, "with_spin_orbit": {"sizes_of_spin_moments_μB": {"Pu": 5.03}, "net_spin_moment_μB_per_formula_unit": 17.59}, "without_it_on_the_same_k_points": {"sizes_of_spin_moments_μB": {"Pu": 5.21}, "net_spin_moment_μB_per_formula_unit": 18.0}}, "ground_state": {"method": "r²SCAN+rVV10", "program": "dft", "energy_above_hull_meV_per_atom": 65}, "notes_on_the_results": {"notes": ["By their coarse meshes of k-points, the list's energies can be several meV off.", "The magnetic order is undecided, since the lowest states are too close to rank with confidence. One of them has opposed spins and no net moment, and the values are for another.", "This is the lowest state found from 19 collinear starts. The list's distances and energies, per Pu, are from rougher runs with fewer k-points, on the structure relaxed from parallel spins. With the full k-points, and relaxed only where that promised a gain, the best other state lies 0.2 meV per Pu higher. The list leaves out further states, from +100 up."]}}